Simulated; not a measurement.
{"formula": "Y2Fe2O7", "space_group": "Fd-3m", "property": "magnetocrystalline anisotropy and orbital moments", "method": {"name": "r²SCAN with spin–orbit coupling, by second variation with a local stand-in for r²SCAN's exchange–correlation kernel in the spins' response", "program": "dft", "known_error": "On 20 ferromagnetic metals in our tests, given their measured structures and orders, it had the measured easy direction for 15 and the anisotropy constant within a factor of two for 10, but another order can reverse its sign."}, "notes": ["The finest k-mesh has 216 points, with 142 empty bands and a smearing of 0.1 eV.", "By its cubic symmetry the crystal has no anisotropy of second order.", "An element's sites are numbered as they come in the structure.", "The remaining notes are on the crystal's structure and ground state.", "r²SCAN+U can choose the wrong magnetic order, or give one to a crystal that really has none."], "caution": "The crystal's structure or ground state is in some doubt; see the notes after the results.", "structure": {"origin_choice": 2, "cell": {"a": 10.019}, "sites": [["Y", "16c", 0, 0, 0], ["Fe", "16d", 0.5, 0.5, 0.5], ["O", "8a", 0.125, 0.125, 0.125], ["O", "48f", 0.4192, 0.125, 0.125]], "relaxed_in": "r²SCAN+U (U = 2.5 eV on Fe)", "starting_structure": "a calculated one from the Materials Project"}, "values": {"anisotropy_constant_MJ_per_m3": null}, "ground_state": {"method": "r²SCAN+U", "program": "dft", "energy_above_hull_meV_per_atom": 33, "magnetic_order": "ferromagnetic"}, "notes_on_the_results": {"notes": ["None of the figures below is given as a value, since it is an oxide or a halide that comes out as a metal, which is often false and then spoils the anisotropy.", "Spin–orbit coupling is added to the collinear state by second variation. In r²SCAN the spin moments within atomic spheres are Fe 3.39, O2 0.09 μB. This calculation leaves out the U, so its moments and gap differ from the ground state's. The net spin moment gives μ₀M = 0.74 T.", "Orbital moments within atomic spheres, in second variation, with the spins along a, and positive where parallel to the atom's spin: Fe 0.008 μB.", "The remaining notes are on the crystal's structure and ground state.", "The Fe ions lie on a symmetry axis and, by a rough count from the net moment, may have their d level partly filled, and no run started from a Jahn–Teller distortion that alternates from ion to ion. So r²SCAN+U could have missed a gap that needs such a distortion, or an order of the orbitals or charges.", "The crystal comes out as a metal with its U, which suits insulators: a U favours moments, and an order of charges or orbitals that would open a gap can be missed."]}, "run_times": {"this_property": ["r²SCAN single point with force-theorem magnetic anisotropy (22 atoms, 6×6×6 k-mesh, spin-polarised): 27 s on 16 vCPUs (AMD EPYC)."]}}